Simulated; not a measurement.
{"formula": "RbFeF4", "space_group": "Pmmn", "property": "Bader charges", "method": {"name": "r²SCAN+U (U = 2.5 eV on Fe), with Bader's analysis of the density", "program": "our DFT code", "known_error": "In our tests on over 100 crystals, our DFT code's and VASP's mean charges of an element differed by 0.01 e in the median, and by about 0.3 e at most, in perchlorates, where our DFT code's match a calculation with all the electrons."}, "notes": ["A Bader charge is not an oxidation state: in a salt it's usually smaller, and in an alloy it also counts how the atoms share the space.", "Our own script averages the atoms' charges, and gives any maximum of the density on a bond between two like atoms of a non-metal or metalloid to those atoms.", "The remaining notes are on the crystal's structure and ground state.", "In our tests on five chlorides and bromides, the gap in r²SCAN with a U was up to 1.5 eV too narrow. We have tested no fluoride, whose gap may be several eV too narrow.", "r²SCAN+U can choose the wrong magnetic order, or give one to a crystal that really has none."], "structure": {"origin_choice": 2, "cell": {"a": 7.593, "b": 7.616, "c": 6.34}, "sites": [["Rb", "2a", 0.25, 0.25, 0.4564], ["Rb", "2b", 0.25, 0.75, 0.4861], ["Fe", "4c", 0, 0, 0], ["F", "4e", 0.25, 0.5524, 0.0549], ["F", "4f", 0.0475, 0.25, 0.0506], ["F", "8g", 0.0395, 0.0252, 0.7087]], "relaxed_in": "r²SCAN+U (U = 2.5 eV on Fe)", "starting_structure": "a calculated one from the Materials Project"}, "values": {"mean_charges_e": {"Rb": 0.92, "Fe": 2.15, "F": -0.77}, "mean_basin_volumes_Å3": {"Rb": 25.4, "Fe": 7.2, "F": 14.8}}, "ground_state": {"method": "r²SCAN+U", "program": "our DFT code", "energy_above_hull_meV_per_atom": 0, "magnetic_order": "antiferromagnetic"}, "notes_on_the_results": {"notes": ["The remaining notes are on the crystal's structure and ground state.", "The crystal's relaxation began in space group P2_12_12 with 24 atoms in the primitive cell, and ended within 0.03 Å of the higher symmetry of space group Pmmn."]}, "run_times": {"this_property": ["Our DFT code, r²SCAN+U single point with Bader charges (48 atoms, 75 k-points, spin-polarised): 65 s on 16 vCPUs (AMD EPYC)."]}}